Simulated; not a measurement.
{"series": "Core levels of the products of the adsorption of the dimethylaminosilanes on dried amorphous SiO₂, with strained, exposed Si and 1.4 free OH per nm²", "what_changes": "the number of amino groups", "about": "These values are gathered from the members' own records, and the series may have further members that aren't given here. A pair of members is compared in the methods that have both. The methods disagree on it if two put it in opposite orders, each by more than any stated margin, and it's otherwise too close to tell if one is within that margin. Signs are counted likewise. A percentage is null where the mean size is within the margin. Agreement between methods doesn't show that they're right.", "quantities": [{"quantity": "Si 2p3/2 binding energy from the clean face's vacuum level, in eV", "methods_and_checks": ["Plane-wave PAW DFT in VASP 6.6.1, as the difference of total energies with and without a core hole, corrected on a surface for the hole's periodic images. Each functional takes the same structure, which r²SCAN+rVV10 in our DFT code relaxed, mostly from a learned potential's proposal. Each element's binding energies are tied to one measured line, so the functionals' agreement on their size shows little, and it's their changes between members that test them. The runs have a frozen core, and on our test molecules r²SCAN's 2p shifts of Al, Si, P and S were on average 6 to 7% larger than all-electron PySCF's, by up to 0.6 eV, and some metals' were off by as large a share or more. A small shift whose initial- and final-state parts nearly cancel can be off by a larger one. A member with unlike atoms of an element gives the sort that its note names. Unless the quantity names an element, that atom can be of another element from one member to the next, as the one that binds comes first. Outside metals each face has its own zero, its vacuum level, so a change of binding energy between faces includes that of their potentials, and spectra wouldn't show it as it stands. Members can differ in their site and coverage, and their own records have the known errors."], "members": [{"member": "SiH4", "note": "2p3/2 of Si in SiH3, bonded to 3 H, and to O of the surface; its sort is unchecked against measurements", "r²SCAN": 107.71, "HSE06": 107.75, "PBEsol": 107.61}, {"member": "SiH3(NMe2)", "note": "2p3/2 of Si in C2H8NSi, bonded to 2 H and N, and to O of the surface; its sort is unchecked against measurements", "r²SCAN": 107.3, "HSE06": 107.34, "PBEsol": 107.18}, {"member": "SiH(NMe2)3", "note": "2p3/2 of Si in C4H13N2Si, bonded to H and 2 N, and to O of the surface; its sort is unchecked against measurements", "r²SCAN": 107.13, "HSE06": 107.18, "PBEsol": 107.0}], "agreement": {"margin": 0.1, "all methods": {"on_each_member's_sign": {"agree": 3, "disagree": 0}, "on_each_pair's_order": {"agree": 3, "disagree": 0}}, "HSE06 against r²SCAN": {"on_each_member's_sign": {"agree": 3, "disagree": 0}, "on_each_pair's_order": {"agree": 3, "disagree": 0}, "mean_difference": 0.0433, "mean_absolute_difference_as_percent_of_the_mean_size": 0.0, "mean_absolute_difference_in_changes_between_members_as_percent_of_their_mean_size": 1.7}, "PBEsol against r²SCAN": {"on_each_member's_sign": {"agree": 3, "disagree": 0}, "on_each_pair's_order": {"agree": 3, "disagree": 0}, "mean_difference": -0.117, "mean_absolute_difference_as_percent_of_the_mean_size": 0.1, "mean_absolute_difference_in_changes_between_members_as_percent_of_their_mean_size": 5.2}}}, {"quantity": "shift of the named atom's line from the free molecule's, in eV", "methods_and_checks": ["Plane-wave PAW DFT in VASP 6.6.1, as the difference of total energies with and without a core hole, corrected on a surface for the hole's periodic images. Each functional takes the same structure, which r²SCAN+rVV10 in our DFT code relaxed, mostly from a learned potential's proposal. Each element's binding energies are tied to one measured line, so the functionals' agreement on their size shows little, and it's their changes between members that test them. The runs have a frozen core, and on our test molecules r²SCAN's 2p shifts of Al, Si, P and S were on average 6 to 7% larger than all-electron PySCF's, by up to 0.6 eV, and some metals' were off by as large a share or more. A small shift whose initial- and final-state parts nearly cancel can be off by a larger one. A member with unlike atoms of an element gives the sort that its note names. Unless the quantity names an element, that atom can be of another element from one member to the next, as the one that binds comes first. Outside metals each face has its own zero, its vacuum level, so a change of binding energy between faces includes that of their potentials, and spectra wouldn't show it as it stands. Members can differ in their site and coverage, and their own records have the known errors."], "members": [{"member": "SiH4", "note": "2p3/2 of Si in SiH3, bonded to 3 H, and to O of the surface; counted from free SiH4's Si bonded to 4 H; its sort is unchecked against measurements", "r²SCAN": 0.61, "HSE06": 0.65, "PBEsol": 0.51}, {"member": "SiH3(NMe2)", "note": "2p3/2 of Si in C2H8NSi, bonded to 2 H and N, and to O of the surface; counted from free SiH3(NMe2)'s Si bonded to 3 H and N; its sort is unchecked against measurements", "r²SCAN": 0.59, "HSE06": 0.61, "PBEsol": 0.5}, {"member": "SiH(NMe2)3", "note": "2p3/2 of Si in C4H13N2Si, bonded to H and 2 N, and to O of the surface; counted from free SiH(NMe2)3's Si bonded to H and 3 N; its sort is unchecked against measurements", "r²SCAN": 0.97, "HSE06": 0.97, "PBEsol": 0.91}], "agreement": {"margin": 0.1, "all methods": {"on_each_member's_sign": {"agree": 3, "disagree": 0}, "on_each_pair's_order": {"agree": 2, "disagree": 0, "too_close_to_tell": 1}}, "HSE06 against r²SCAN": {"on_each_member's_sign": {"agree": 3, "disagree": 0}, "on_each_pair's_order": {"agree": 2, "disagree": 0, "too_close_to_tell": 1}, "mean_difference": 0.02, "mean_absolute_difference_as_percent_of_the_mean_size": 2.8, "mean_absolute_difference_in_changes_between_members_as_percent_of_their_mean_size": 10.5}, "PBEsol against r²SCAN": {"on_each_member's_sign": {"agree": 3, "disagree": 0}, "on_each_pair's_order": {"agree": 2, "disagree": 0, "too_close_to_tell": 1}, "mean_difference": -0.0833, "mean_absolute_difference_as_percent_of_the_mean_size": 11.5, "mean_absolute_difference_in_changes_between_members_as_percent_of_their_mean_size": 10.5}}}, {"quantity": "shift from the substrate's own line, of a surface atom that the species has changed, in eV", "methods_and_checks": ["Plane-wave PAW DFT in VASP 6.6.1, as the difference of total energies with and without a core hole, corrected on a surface for the hole's periodic images. Each functional takes the same structure, which r²SCAN+rVV10 in our DFT code relaxed, mostly from a learned potential's proposal. Each element's binding energies are tied to one measured line, so the functionals' agreement on their size shows little, and it's their changes between members that test them. The runs have a frozen core, and on our test molecules r²SCAN's 2p shifts of Al, Si, P and S were on average 6 to 7% larger than all-electron PySCF's, by up to 0.6 eV, and some metals' were off by as large a share or more. A small shift whose initial- and final-state parts nearly cancel can be off by a larger one. A member with unlike atoms of an element gives the sort that its note names. Unless the quantity names an element, that atom can be of another element from one member to the next, as the one that binds comes first. Outside metals each face has its own zero, its vacuum level, so a change of binding energy between faces includes that of their potentials, and spectra wouldn't show it as it stands. Members can differ in their site and coverage, and their own records have the known errors."], "members": [{"member": "SiH4", "note": "1s of surface O bonded to Si, and to Si of the species; its sort is unchecked against measurements", "r²SCAN": 0.09, "HSE06": 0.06, "PBEsol": 0.1}, {"member": "SiH3(NMe2)", "note": "1s of surface O bonded to Si, and to Si of the species; its sort is unchecked against measurements", "r²SCAN": -0.27, "HSE06": -0.32, "PBEsol": -0.27}, {"member": "SiH(NMe2)3", "note": "2p3/2 of surface Si bonded to 3 O, and to N of the species; its sort is unchecked against measurements", "r²SCAN": -0.47, "HSE06": -0.45, "PBEsol": -0.44}], "agreement": {"margin": 0.1, "all methods": {"on_each_member's_sign": {"agree": 2, "disagree": 0, "too_close_to_tell": 1}, "on_each_pair's_order": {"agree": 3, "disagree": 0}}, "HSE06 against r²SCAN": {"on_each_member's_sign": {"agree": 2, "disagree": 0, "too_close_to_tell": 1}, "on_each_pair's_order": {"agree": 3, "disagree": 0}, "mean_difference": -0.02, "mean_absolute_difference_as_percent_of_the_mean_size": 12.0, "mean_absolute_difference_in_changes_between_members_as_percent_of_their_mean_size": 12.5}, "PBEsol against r²SCAN": {"on_each_member's_sign": {"agree": 2, "disagree": 0, "too_close_to_tell": 1}, "on_each_pair's_order": {"agree": 3, "disagree": 0}, "mean_difference": 0.0133, "mean_absolute_difference_as_percent_of_the_mean_size": 4.8, "mean_absolute_difference_in_changes_between_members_as_percent_of_their_mean_size": 5.4}}}, {"quantity": "N 1s binding energy from the clean face's vacuum level, in eV", "methods_and_checks": ["Plane-wave PAW DFT in VASP 6.6.1, as the difference of total energies with and without a core hole, corrected on a surface for the hole's periodic images. Each functional takes the same structure, which r²SCAN+rVV10 in our DFT code relaxed, mostly from a learned potential's proposal. Each element's binding energies are tied to one measured line, so the functionals' agreement on their size shows little, and it's their changes between members that test them. The runs have a frozen core, and on our test molecules r²SCAN's 2p shifts of Al, Si, P and S were on average 6 to 7% larger than all-electron PySCF's, by up to 0.6 eV, and some metals' were off by as large a share or more. A small shift whose initial- and final-state parts nearly cancel can be off by a larger one. A member with unlike atoms of an element gives the sort that its note names. Unless the quantity names an element, that atom can be of another element from one member to the next, as the one that binds comes first. Outside metals each face has its own zero, its vacuum level, so a change of binding energy between faces includes that of their potentials, and spectra wouldn't show it as it stands. Members can differ in their site and coverage, and their own records have the known errors."], "members": [{"member": "SiH3(NMe2)", "note": "1s of N in C2H8NSi, bonded to 2 C and Si; its sort is unchecked against measurements", "r²SCAN": 404.31, "HSE06": 404.35, "PBEsol": 404.45}, {"member": "SiH(NMe2)3", "note": "1s of N in C2H6N, bonded to 2 C, and to Si of the surface; its sort is unchecked against measurements", "r²SCAN": 404.48, "HSE06": 404.53, "PBEsol": 404.62}], "agreement": {"margin": 0.1, "all methods": {"on_each_member's_sign": {"agree": 2, "disagree": 0}, "on_each_pair's_order": {"agree": 1, "disagree": 0}}, "HSE06 against r²SCAN": {"on_each_member's_sign": {"agree": 2, "disagree": 0}, "on_each_pair's_order": {"agree": 1, "disagree": 0}, "mean_difference": 0.045, "mean_absolute_difference_as_percent_of_the_mean_size": 0.0, "mean_absolute_difference_in_changes_between_members_as_percent_of_their_mean_size": 5.9}, "PBEsol against r²SCAN": {"on_each_member's_sign": {"agree": 2, "disagree": 0}, "on_each_pair's_order": {"agree": 1, "disagree": 0}, "mean_difference": 0.14, "mean_absolute_difference_as_percent_of_the_mean_size": 0.0, "mean_absolute_difference_in_changes_between_members_as_percent_of_their_mean_size": 0.0}}}, {"quantity": "C 1s binding energy from the clean face's vacuum level, in eV", "methods_and_checks": ["Plane-wave PAW DFT in VASP 6.6.1, as the difference of total energies with and without a core hole, corrected on a surface for the hole's periodic images. Each functional takes the same structure, which r²SCAN+rVV10 in our DFT code relaxed, mostly from a learned potential's proposal. Each element's binding energies are tied to one measured line, so the functionals' agreement on their size shows little, and it's their changes between members that test them. The runs have a frozen core, and on our test molecules r²SCAN's 2p shifts of Al, Si, P and S were on average 6 to 7% larger than all-electron PySCF's, by up to 0.6 eV, and some metals' were off by as large a share or more. A small shift whose initial- and final-state parts nearly cancel can be off by a larger one. A member with unlike atoms of an element gives the sort that its note names. Unless the quantity names an element, that atom can be of another element from one member to the next, as the one that binds comes first. Outside metals each face has its own zero, its vacuum level, so a change of binding energy between faces includes that of their potentials, and spectra wouldn't show it as it stands. Members can differ in their site and coverage, and their own records have the known errors."], "members": [{"member": "SiH3(NMe2)", "note": "1s of C in C2H8NSi, bonded to 3 H and N; its sort is unchecked against measurements", "r²SCAN": 291.35, "HSE06": 291.38, "PBEsol": 291.31}, {"member": "SiH(NMe2)3", "note": "1s of C in C4H13N2Si, bonded to 3 H and N; its sort is unchecked against measurements", "r²SCAN": 291.32, "HSE06": 291.35, "PBEsol": 291.27}], "agreement": {"margin": 0.1, "all methods": {"on_each_member's_sign": {"agree": 2, "disagree": 0}, "on_each_pair's_order": {"agree": 0, "disagree": 0, "too_close_to_tell": 1}}, "HSE06 against r²SCAN": {"on_each_member's_sign": {"agree": 2, "disagree": 0}, "on_each_pair's_order": {"agree": 0, "disagree": 0, "too_close_to_tell": 1}, "mean_difference": 0.03, "mean_absolute_difference_as_percent_of_the_mean_size": 0.0, "mean_absolute_difference_in_changes_between_members_as_percent_of_their_mean_size": null}, "PBEsol against r²SCAN": {"on_each_member's_sign": {"agree": 2, "disagree": 0}, "on_each_pair's_order": {"agree": 0, "disagree": 0, "too_close_to_tell": 1}, "mean_difference": -0.045, "mean_absolute_difference_as_percent_of_the_mean_size": 0.0, "mean_absolute_difference_in_changes_between_members_as_percent_of_their_mean_size": null}}}]}